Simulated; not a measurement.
{"formula": "Fe5B2", "space_group": "Cmmm", "property": "magnetic ground state among collinear orders", "method": {"name": "r²SCAN", "program": "dft", "known_error": "On metals of V to Ni other than oxides and halides in our tests, it told rightly whether a magnet has a net moment or is an antiferromagnet in 82 of 96, made strong magnets' net moments 14% too large on average, and gave moments to 13 of 22 that have no magnetic order. Its competing phases and elements may have used one too. Put on one zero, their energies agreed within 0.13 meV per atom in nine of ten, but about one magnetic run in fifty ended in another state."}, "notes": ["The moments are spins alone, and a site's is that within a sphere whose radius is about 0.4 of its atom's shortest bond.", "A label such as Fe1 counts that element's sites, in the structure's order.", "The polarisation is averaged over about 0.1 eV.", "Moments that are too large can reverse the polarisation's sign, as they do in iron.", "r²SCAN puts the magnetic metals Cr, Fe and Co too low in energy beside many of their compounds, so one that has been made can seem unstable, most of all where that element is among its competing phases.", "In our tests r²SCAN made most magnetic metals' net moments too large, a few by over half. A weak moment can be several times too large, and even a large one may not be real."], "caution": "Some of these results are doubtful; see the notes after them.", "structure": {"cell": {"a": 2.9, "b": 16.402, "c": 2.862}, "sites": [["Fe", "2a", 0, 0, 0], ["Fe", "4i", 0, 0.1797, 0], ["Fe", "4j", 0, 0.4138, 0.5], ["B", "4j", 0, 0.2805, 0.5]], "relaxed_in": "r²SCAN", "starting_structure": "a calculated one from the Alexandria database"}, "values": {"magnetic_order": "ferromagnetic", "kind_of_order_is_decided_in_this_method": true, "net_moment_μB_per_formula_unit": 12.2, "magnetisation_T": 2.09, "site_moments_μB": {"Fe1": 2.84, "Fe2": 2.1, "Fe3": 2.81, "B": -0.05}, "spin_polarisation_at_fermi_level_percent": 9, "list_of_orders": [{"order": "parallel spins", "energy_meV_per_magnetic_atom": 0}, {"order": "spins opposed in none of the Fe1–Fe3 pairs at 2.48 Å, none of the Fe2–Fe3 pairs at 2.55 Å, all of the Fe2–Fe2 pairs at 2.72 Å and none of the Fe1–Fe2 pairs at 2.95 Å", "energy_meV_per_magnetic_atom": 34}, {"order": "spins opposed in half of the Fe1–Fe3 pairs at 2.48 Å, none of the Fe2–Fe3 pairs at 2.55 Å, all of the Fe2–Fe2 pairs at 2.72 Å and half of the Fe1–Fe2 pairs at 2.95 Å", "energy_meV_per_magnetic_atom": 179}, {"order": "spins opposed in all of the Fe1–Fe3 pairs at 2.48 Å, none of the Fe2–Fe3 pairs at 2.55 Å, none of the Fe2–Fe2 pairs at 2.72 Å and all of the Fe1–Fe2 pairs at 2.95 Å", "energy_meV_per_magnetic_atom": 300}]}, "ground_state": {"method": "r²SCAN", "program": "dft", "energy_above_hull_meV_per_atom": 21}, "notes_on_the_results": {"notes": ["By their coarse meshes of k-points, the list's energies can be several meV off.", "This is the lowest state found from 31 collinear starts. The list's distances and energies, per Fe, are from rougher runs with fewer k-points, on the structure relaxed from parallel spins. With the two compared states relaxed and with the full k-points, the best other state lies 32 meV per Fe higher. The list leaves out further states, from +270 up."]}}